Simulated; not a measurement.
{"formula": "TlBiS2", "space_group": "R-3m", "property": "the gap in a hybrid whose exact exchange follows the crystal's screening at every distance", "method": {"name": "a range-separated dielectric-dependent hybrid, starting from the crystal as relaxed in r²SCAN+rVV10", "program": "dft", "run_in": "DD-RSH-CAM", "by_quantity": ["band gap: DD-RSH-CAM; without spin–orbit coupling, which may invert its bands"], "in_general": "DD-RSH-CAM (Chen et al., 2018, Phys. Rev. Materials 2, 073803) has full exact exchange at short range, and at long range a share 1/ε∞, by r²SCAN. Elements beyond Ni bring spin–orbit coupling, except beside some lanthanides. Zero-point motion is omitted. On 37 semiconductors without O or Cu, at measured cells, its mean error was 0.16 eV, and plain HSE06's 0.22. Many oxides' gaps are 0.5 to 1 eV too wide. The DFT code gives the permittivity, the screening and the levels. Our own scripts fit the range, and find the band edges, taking levels between the k-mesh's points from a like hybrid of shorter range."}, "caution": "Some of these results are doubtful; see the notes after them.", "structure": {"cell": {"a": 4.095, "c": 22.098}, "sites": [["Tl", "3a", 0, 0, 0], ["Bi", "3b", 0, 0, 0.5], ["S", "6c", 0, 0, 0.2376]], "relaxed_in": "r²SCAN+rVV10", "starting_structure": "a measured one from the Crystallography Open Database"}, "values": {"band_gap_by_DD-RSH-CAM_in_eV": null, "excess_of_the_least_direct_gap_over_the_band_gap_by_DD-RSH-CAM_in_eV": null, "electronic_permittivity_by_r²SCAN": 13.0, "inverse_range_of_the_screening_in_Å⁻¹": 1.2}, "notes_on_the_results": {"notes": ["The DFT code calculated the crystal as relaxed in r²SCAN+rVV10, with no atom moved, and made its orbitals self-consistent in the dielectric-dependent hybrid DD-RSH-CAM. Here its share of exact exchange falls from 100% at short range to 7.7% at long range, and the rest is PBE's. The share is half way down when two electrons are 0.40 Å apart.", "The share at long range is the inverse of the electronic permittivity, which by perturbation theory in r²SCAN is 13.0, the mean of the principal values 12.6, 13.2 and 13.2.", "The inverse range, μ = 1.20 Å⁻¹, is fitted to the screening, as calculated at 428 wavevectors in the random-phase approximation on r²SCAN's bands.", "Band gap in DD-RSH-CAM, without spin–orbit coupling: 0.68 eV, direct, at Γ.", "The gap with the coupling isn't given. The coupling leaves r²SCAN with a gap of only 0.11 eV, so this calculation can't rule out that it inverts the bands, which this hybrid would misjudge."]}, "run_times": {"this_calculation": ["r²SCAN DFPT permittivity and Born charges with their ground state (4 atoms, 392 k-points, 392-point k-mesh for the density and further k-points of its own for the field's response): 15 s on 16 vCPUs (AMD EPYC).", "RPA@r²SCAN dielectric matrix at one q-point with its ground state (4 atoms, 4 k-points, 960 empty bands, 150 eV screening cutoff): 5 s on 16 vCPUs (Intel Xeon).", "DD-RSH-CAM single point (4 atoms, 196 k-points): 25 s on 16 vCPUs (Intel Xeon).", "DD-RSH-CAM's screened stand-in single point with band energies (4 atoms, 196 k-points, bands at 1 k-point): 29 s on 16 vCPUs (AMD EPYC).", "r²SCAN+SOC single point with band energies (4 atoms, 108 k-points, with a search for the band edges over many further k-points): 4 s on 16 vCPUs (AMD EPYC).", "Together these used 21 vCPU-minutes."]}}